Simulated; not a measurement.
{"material": "BiTeBr on ZrS₂", "family": "stacked monolayers of unlike semiconductors", "design": {"first": "ZrS2", "second": "BiTeBr"}, "what": "The band offsets of one monolayer on another. The barrier for an electron is the second sheet's conduction edge less the first's, and for a hole the first's valence edge less the second's. Where a sheet's two faces are of different elements, the one named last faces the other sheet. A polar sheet's free structure may be given either way up. No sheet's stability was tested. Structures are Cartesian, in Å.", "method": "The programs are VASP 6.6.1 (our patched build r9) and our DFT code, both without spin polarisation. Each free sheet is relaxed in r²SCAN+rVV10 in VASP, within its structure type, after a rough relaxation in PBEsol. Its band edges against the vacuum are from HSE06 in VASP, plus a shift by spin–orbit coupling. Its r²SCAN edges, which are given for comparison, are also VASP's, without the coupling. For ZrS₂, the spin–orbit shift is from r²SCAN in VASP. For BiTeBr, the spin–orbit shift is the difference between HSE06's bands with and without the coupling, in our DFT code. That sheet's bands are then interpolated onto a finer k-mesh, with the help of r²SCAN's bands with the coupling, also from our DFT code. The rise in the vacuum level across BiTeBr is from HSE06 in VASP, plus what the coupling adds to it in our DFT code's HSE06. A slightly strained common cell gives the spacing, the binding and the dipole that joining makes, which is added to the offsets. The stack is relaxed in r²SCAN+rVV10 in VASP, with no dipole correction. Its binding and dipole are from single points in r²SCAN+rVV10 in our DFT code, with a dipole correction and without spin–orbit coupling. The common cell stands for a twisted or incommensurate stack, on which the spacing and binding depend. The sheets' mixing of states and screening of each other are left out, as are excitons, and an alloy is one ordered cell. The check against measurements used only VASP, with spin–orbit shifts from r²SCAN, so the steps in our DFT code are untested against measurement.", "check_against_measurements": {"summary": "No barrier for electrons was scored against a measurement in this family. Five between dichalcogenides of Mo, W or Pt were missed by 0.07 eV on average (Baranowski 2017, Li 2021, Catanzaro 2023, Zhao 2024, Zhang 2025). The one that was found for another sheet, from MoS₂ into BN, is converted from two measurements for holes that disagree (Xing 2020, Huberich 2026), and the calculation is 1.3 eV under their mean. The barrier for holes failed its check, mostly through doubtful measurements that it missed by up to 2.8 eV, as from WSe₂ into SnS₂ (Zribi 2019). It was 0.4 to 0.5 eV too small into BN from three dichalcogenides (Ulstrup 2019, Sushko 2020, Magorrian 2022), and 0.4 too large from MoSe₂ into PbI₂ (Xiao 2020). From WS₂ into GaS it is 0.97 eV, against 0.58 for stoichiometric GaS and 0.92 for a sulphur-poor film (Lu 2021). The least change below is a guess from those misses. No binding energy was checked.", "properties": {"barrier for electrons": {"bar": "unchecked", "least_change_taken_as_resolved": "0.6 eV"}}, "failed": {"barrier for holes": "an error in a change of 1.12 eV, against a bar of 0.35 and 1.07 for predicting no change, mostly through three doubtful measurements among nine"}}, "caution": "Some of these results are doubtful; see the notes after them.", "first": {"name": "ZrS2", "formula": "ZrS2", "structure_type": "octahedra, like CdI₂", "edges_against_the_facing_vacuum_eV": {"r2SCAN": {"valence": -6.782, "conduction": -5.244}, "HSE06": {"valence": -7.099, "conduction": -5.074}, "HSE06_with_spin_orbit_shift": {"valence": -7.056, "conduction": -5.076}}, "edges_in_this_cell's_zone": ["Γ", "M"], "gap_eV": 1.981, "least_direct_gap_eV": 2.562, "vacuum_rise_from_far_to_facing_side_eV": -0.0, "before_relaxing": {"symbols": ["S", "Zr", "S"], "cell": [[3.6751, 0.0, 0.0], [-1.83755, 3.18273, 0.0], [0.0, 0.0, 16.900193]], "positions": [[-0.0, 2.12182, 7.0], [0.0, 0.0, 8.450097], [1.83755, 1.06091, 9.900193]]}, "relaxed": {"symbols": ["S", "Zr", "S"], "cell": [[3.678316, 0.0, 0.0], [-1.839158, 3.185515, 0.0], [0.0, 0.0, 16.88292]], "positions": [[-0.0, 2.123677, 7.0], [-0.0, 0.0, 8.44146], [1.839158, 1.061838, 9.88292]]}}, "second": {"name": "BiTeBr", "formula": "BiTeBr", "structure_type": "octahedra, like CdI₂", "edges_against_the_facing_vacuum_eV": {"r2SCAN": {"valence": -6.791, "conduction": -4.794}, "HSE06": {"valence": -7.059, "conduction": -4.787}, "HSE06_with_spin_orbit_shift": {"valence": -6.918, "conduction": -5.692}}, "edges_in_this_cell's_zone": ["0.24 Å⁻¹ from Γ", "Γ"], "gap_eV": 1.226, "least_direct_gap_eV": 1.325, "vacuum_rise_from_far_to_facing_side_eV": 1.069, "before_relaxing": {"symbols": ["Br", "Bi", "Te"], "cell": [[4.0326, 0.0, 0.0], [-2.0163, 3.492334, 0.0], [0.0, 0.0, 17.483081]], "positions": [[0.0, 2.328223, 7.0], [0.0, 0.0, 8.591157], [2.0163, 1.164111, 10.483081]]}, "relaxed": {"symbols": ["Br", "Bi", "Te"], "cell": [[4.280194, 0.0, 0.0], [-2.140097, 3.706757, 0.0], [0.0, 0.0, 17.579722]], "positions": [[-0.0, 2.471171, 7.0], [-0.0, 0.0, 8.828595], [2.140097, 1.235586, 10.579722]]}}, "alignment": "type I, with both carriers lowest in BiTeBr", "barriers_from_first_into_second_eV": {"electron": -0.671, "hole": -0.084}, "stack": {"principal_strains": [[0.0039, 0.0039], [-0.0038, -0.0038]], "spacing_A": 3.325, "rigid_binding_meV_per_A2": 10.73, "rise_of_second_sheet_by_the_dipole_eV": -0.054, "before_relaxing": {"symbols": ["S", "Zr", "S", "S", "Zr", "S", "S", "Zr", "S", "S", "Zr", "S", "Br", "Bi", "Te", "Br", "Bi", "Te", "Br", "Bi", "Te"], "cell": [[7.385128, 0.0, 0.0], [-3.692564, 6.395708, 0.0], [0.0, 0.0, 23.837642]], "positions": [[-0.0, 2.131903, 7.0], [0.0, 0.0, 8.44146], [1.846282, 1.065951, 9.88292], [-1.846282, 5.329757, 7.0], [-1.846282, 3.197854, 8.44146], [-0.0, 4.263805, 9.88292], [3.692564, 2.131903, 7.0], [3.692564, 0.0, 8.44146], [5.538846, 1.065951, 9.88292], [1.846282, 5.329757, 7.0], [1.846282, 3.197854, 8.44146], [3.692564, 4.263805, 9.88292], [1.540854, 2.301903, 13.25792], [0.31, 4.433805, 15.086515], [-0.920854, 2.301902, 16.837642], [5.233418, 0.17, 13.25792], [4.002564, 2.301903, 15.086515], [2.771709, 0.17, 16.837642], [-2.151709, 4.433806, 13.25792], [0.31, 0.17, 15.086515], [2.771709, 4.433805, 16.837642]]}, "relaxed": {"symbols": ["S", "Zr", "S", "S", "Zr", "S", "S", "Zr", "S", "S", "Zr", "S", "Br", "Bi", "Te", "Br", "Bi", "Te", "Br", "Bi", "Te"], "cell": [[7.385128, 0.0, 0.0], [-3.692564, 6.395708, 0.0], [0.0, 0.0, 23.784579]], "positions": [[0.00046, 2.132864, 7.000689], [0.000316, -0.00047, 8.437786], [1.84746, 1.060519, 9.867917], [-1.845938, 5.329258, 7.0], [-1.846, 3.19873, 8.437104], [0.001132, 4.264345, 9.877883], [3.692141, 2.132414, 7.001078], [3.692237, -0.000742, 8.437278], [5.540572, 1.071148, 9.861807], [1.845944, 5.328897, 7.000456], [1.846023, 3.198281, 8.437011], [3.688545, 4.263704, 9.872503], [1.538803, 2.30917, 13.19427], [0.310188, 4.433818, 15.022479], [-0.921586, 2.300337, 16.784579], [5.230719, 0.16134, 13.200054], [4.001969, 2.302472, 15.027582], [2.77115, 0.171104, 16.784452], [-2.1467, 4.43496, 13.189948], [0.310338, 0.169399, 15.027196], [2.772737, 4.434117, 16.784554]]}}, "notes_on_the_results": {"warnings": ["One barrier is too near zero for this method to settle the type of alignment."]}, "run_times": ["HSE06 bands of a free sheet in our DFT code, on 12×12 k-points (3 atoms): 24 s on 16 vCPUs (Intel Xeon).", "HSE06 bands of a free sheet with spin–orbit coupling in our DFT code, on 12×12 k-points (3 atoms): 322 s on 16 vCPUs (AMD EPYC).", "r²SCAN bands of a free sheet with spin–orbit coupling in our DFT code, on 24×24 k-points (3 atoms): 55 s on 16 vCPUs (Intel Xeon).", "single point in r²SCAN+rVV10, in our DFT code, 3 runs (9 to 21 atoms): 8 to 15 s each on 8 vCPUs (AMD EPYC)."]}